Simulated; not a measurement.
{"formula": "Sm2Cu(SO4)2(TeO3)2", "space_group": "P-1", "property": "effective masses", "method": {"name": "r²SCAN without spin–orbit coupling or phonons, as the bare bands' conductivity masses, averaged over each edge's carriers at 300 K", "program": "Our DFT code and BoltzTraP2 26.3.1", "known_error": "We have no test on magnets or on bands as narrow as its electrons' and holes', whose masses depend strongly on the functional, and whose real carriers often hop as small polarons."}, "notes": ["A carrier's mass is the harmonic mean over directions.", "The distance to the next band is the least at one k-point, among the states within 0.1 eV of the edge.", "Real 4f levels, which are left out, can lie within the gap, and then take the place of a band edge.", "The moments are held in their order, which a real crystal may have lost at 300 K. Another order, even of nearly the same energy, can halve or double a heavy mass.", "Values are capped at 50 mₑ. A heavier mass is only rough, and the interpolation's noise can make it far too light.", "The remaining notes are on the crystal's structure and ground state.", "Sm is calculated as trivalent, with its 4f electrons held in the core, so their moment and levels are left out. Its PAW file is pslibrary's, regenerated with an added f projector that was set by agreement with VASP.", "Sm's empty 4f level may really lie below the conduction band, and narrow the gap.", "The ground state's values with spin–orbit coupling are our DFT code's without it, plus the changes that VASP finds in r²SCAN, since our DFT code can't add it with our PAW files that hold 4f electrons in the core.", "r²SCAN can choose the wrong magnetic order, or give one to a crystal that really has none."], "caution": "Some of these results are doubtful; see the notes after them.", "structure": {"cell": {"a": 5.207, "b": 7.946, "c": 8.245, "alpha": 62.16, "beta": 74.19, "gamma": 85.52}, "sites": [["Sm", "2i", 0.0672, 0.2492, 0.5204], ["Cu", "1a", 0, 0, 0], ["Te", "2i", 0.4917, 0.731, 0.1492], ["S", "2i", 0.2547, 0.7448, 0.7541], ["O", "2i", 0.1371, 0.7446, 0.9362], ["O", "2i", 0.149, 0.5834, 0.7435], ["O", "2i", 0.1781, 0.9179, 0.5963], ["O", "2i", 0.2541, 0.928, 0.1521], ["O", "2i", 0.2606, 0.5621, 0.3845], ["O", "2i", 0.2708, 0.1851, 0.7627], ["O", "2i", 0.4522, 0.2594, 0.2816]], "relaxed_in": "r²SCAN", "starting_structure": "a measured one from the Crystallography Open Database"}, "values": {"electron_mass_mₑ": "over 50", "electron_masses_by_direction_mₑ": {"at 14° from the normal to the bc plane": 40, "at 7° from [01−1]": "over 50", "at 11° from [1−1−1]": "over 50"}, "electron_density_of_states_mass_mₑ": 19, "effective_density_of_conduction_states_at_300_K_per_cm3": 2.1e+21, "distance_to_the_next_conduction_band_of_its_spin_eV": 2.08, "hole_mass_mₑ": "over 50", "hole_masses_by_direction_mₑ": {"at 10° from b": 40, "at 11° from the normal to the ab plane": "over 50", "at 10° from the normal to the bc plane": "over 50"}, "hole_density_of_states_mass_mₑ": 17, "effective_density_of_valence_states_at_300_K_per_cm3": 1.8e+21, "distance_to_the_next_valence_band_of_its_spin_eV": 0.24}, "ground_state": {"method": "r²SCAN", "program": "our DFT code", "energy_above_hull_meV_per_atom": 0, "magnetic_order_without_4f_moments": "antiferromagnetic"}, "notes_on_the_results": {"notes": ["Electrons: 40.5 mₑ at 14° from the normal to the bc plane, 190 at 7° from [01−1] and 1300 at 11° from [1−1−1], with a harmonic mean of 98. Their density-of-states mass, with all bands and valleys, is 19.4 mₑ. At the edge's own wavevector, the next band of its spin lies 2.34 eV higher. Among the states within 0.1 eV of the edge, that vertical distance falls to about 2.08 eV.", "Holes: 40.0 mₑ at 10° from b, 140 at 11° from the normal to the ab plane and 630 at 10° from the normal to the bc plane, with a harmonic mean of 89. Their density-of-states mass, with all bands and valleys, is 17.3 mₑ. At the edge's own wavevector, the next band of its spin lies 0.27 eV lower. Among the states within 0.1 eV of the edge, that vertical distance falls to about 0.24 eV.", "HSE06 puts a band edge in another valley, so the masses may differ from these.", "The gap of these bands, 1.73 eV, is well under HSE06's, 4.35, but HSE06 can overstate the gaps of such compounds, so either may be the nearer.", "The magnetic cell is twice as large as the crystal's primitive cell. That folds the bands, so the next band can be the same one, brought from another wavevector.", "The remaining notes are on the crystal's structure and ground state.", "Without a U, the gap in r²SCAN of a compound with moments on an open d shell can be several times too narrow."]}, "run_times": {"this_property": ["Our DFT code, r²SCAN single point with band energies, 5 runs (42 atoms, 80 k-points, spin-polarised): from 61 s (bands at 1 k-point) to 3.8 min (bands at 320 k-points) on 16 vCPUs (AMD EPYC), summing to 11 min.", "BoltzTraP2, band interpolation and Boltzmann transport (42 atoms, 6 bands, 51 irreducible k-points): 3 s on 4 vCPUs (AMD EPYC).", "Together these used 3.0 vCPU-hours."]}}